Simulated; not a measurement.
{"property": "binding energies and charge levels of a defect pair", "host": "bixbyite In₂O₃", "formula": "In2O3", "space_group": "Ia-3", "defect": "Mg on a site of In next to an interstitial F", "symbol": "Mg_In–F_i", "method": "The defects' values and the gaps are calculated by DFT, and not measured. The main ones are the hybrid HSE06's, with PBE0's and r²SCAN's beside them where those were obtained. The program is the DFT code (and for some runs version 0.2.0), a plane-wave PAW code, at 420 eV, with one mean-value k-point in each supercell. In every functional the cell is held at r²SCAN's lattice, and the host's sites and the distances between them are r²SCAN's. At each charge r²SCAN relaxed many starts in the small cell (sites, bonds made or broken, spins and random moves), and the best of those in the main cell. HSE06 then relaxed the best few at the charges that might be stable, with further starts where a carrier might settle on one atom. PBE0, whose gap is wider, relaxed HSE06's lowest states again. Charged cells have Kumagai and Oba's correction (Phys. Rev. B 89, 195205), by our own code, with the static permittivity. Band edges are the perfect crystal's in the same functional, a hybrid's from a coarse mesh plus r²SCAN's change to a fine one, and they aren't shifted to the measured gap. As a check of the size, r²SCAN's lowest structures were relaxed again in the large cell. There is no spin–orbit coupling, dispersion term or vibrational energy. Each run's spin is collinear and fixed. Open shells with no net spin were tried only on dangling bonds in a covalent crystal, or where some moments had turned over by themselves. Holes on separate anions were mostly tried only with parallel spins, so their net spin is undecided.", "known_error": "Against 60 measured levels of pairs, most of them in Si and none a deep one in an oxide, this method's HSE06 missed by 0.09 eV on average and by at most 0.42, so close levels or spins may be in the wrong order, and 14 of the 60 came out metastable or at or beyond a band's edge. Against 18 measured binding energies HSE06 missed by 0.21 eV on average and by at most 0.74, nearly always binding too strongly. Other functionals' values weren't checked against measurements. Levels in wide-gap oxides and nitrides are probably less sure, since they move with the share of exact exchange. The large cell moved about 95% of r²SCAN's levels and bindings by 0.09 eV or less, though it tends to move a layered host's further. Searching 61 defects again, with three times the random moves, found a lower state in HSE06 for 5 of them, by 0.2 to 0.5 eV, and at 7 of 183 stable charges.", "definitions": "The two parts are nearest neighbours of their kinds of site, and an interstitial lies beside its partner or on an atom beside it. A binding energy is the separate parts' energy less the pair's, so it's positive where they attract. At a fixed charge the parts share it in the cheapest way that their counted states allow, which may leave a hole (h⁺) or an electron (e⁻) to the crystal. At a given Fermi level each has its own stable charge, and electrons come and go at that level. A neutral defect is the lowest of its neutral state and its charged ones with their carriers given to the crystal, at the band's edge or self-trapped. Each charge has the lowest sites, shape and spin that were found for it, so a level may join states on unlike sites. Levels are thermodynamic. Stable charges, structures and unlabelled values are HSE06's. A level at or just beyond an edge is of a localised state, and may lie inside the real gap, above all where HSE06's is too narrow. Another functional's values are for the same charges, from its own valence band, and may lie outside its own gap. They're left out where no such state was obtained in it, or its lowest isn't counted. A state isn't counted if a carrier has over 30% of its weight spread on the far half of the atoms, so shallow, hydrogen-like levels are missing, and such a donor or acceptor shows as charged across the gap. Nor is one in which the host breaks down at an extreme charge, by joining its anions with more holes than the parts bring or by further atoms leaving their sites, though most that have a milder charge's shape do count, as do most pairs with v_O at +2. Such states weren't searched in full. A state's energy is its cell's less the perfect cell's, with its electrons exchanged at the valence band's top and no reservoir for its atoms. Its nearest atoms are in Å from its middle. An atom's moment is the spin in its share of the cell, which can be a neighbour's dangling bond's. A small v is a vacancy.", "notes_with_values_in_HSE06_unless_they_name_another_method": ["Some of these results are doubtful; see the notes after them."], "band_gap_eV": {"HSE06": 2.6, "PBE0": 3.3, "r2SCAN": 1.66}, "binding_energies": {"at_fixed_charge": [{"reaction": "Mg_In(0) + F_i(0) → Mg_In–F_i(0)", "doubt": "Undecided, since in HSE06 it would move by +0.9 eV with the rearranged states that aren't counted.", "binding_eV": {"HSE06": 0.34, "PBE0": 0.33, "r2SCAN": 1.38, "r2SCAN_in_the_large_cell": 1.37}}, {"reaction": "Mg_In(-1) + F_i(0) → Mg_In–F_i(-1)", "binding_eV": {"HSE06": 0.4, "PBE0": 0.4, "r2SCAN": 0.38, "r2SCAN_in_the_large_cell": 0.35}}, {"reaction": "Mg_In(-1) + F_i(-1) → Mg_In–F_i(-2)", "binding_eV": {"HSE06": -0.3, "PBE0": -0.3, "r2SCAN": -0.3, "r2SCAN_in_the_large_cell": -0.32}}], "by_fermi_level_in_HSE06": [{"fermi_level": "the host's own trapped hole's", "reaction": "Mg_In(+1) + F_i(+1) + 2 e⁻ → Mg_In–F_i(0)", "binding_eV": {"HSE06": -0.04}}, {"fermi_level": "mid-gap", "reaction": "Mg_In(-1) + F_i(-1) → Mg_In–F_i(-1) + e⁻", "doubt": "Undecided, since in HSE06 it would move by +0.9 eV with the rearranged states that aren't counted.", "binding_eV": {"HSE06": 0.08}}, {"fermi_level": "the conduction band's bottom", "reaction": "Mg_In(-1) + F_i(-1) → Mg_In–F_i(-2)", "binding_eV": {"HSE06": -0.3}}], "between_neutral_defects_in_HSE06": {"doubt": "Undecided, since in HSE06 it would move by +1.5 eV with the rearranged states that aren't counted.", "binding_eV": {"HSE06": 0.34}, "with_their_carriers_in_the_crystal": []}}, "stable_charges_in_HSE06": [0, -1, -2], "charge_transition_levels": [{"transition": "(0/-1)", "above_valence_band_eV": {"HSE06": 0.7, "PBE0": 1.07, "r2SCAN": 1.22, "r2SCAN_in_the_large_cell": 1.23}, "below_conduction_band_in_HSE06_eV": 1.9}, {"transition": "(-1/-2)", "above_valence_band_eV": {"HSE06": 1.69, "PBE0": 2.08, "r2SCAN": 0.97, "r2SCAN_in_the_large_cell": 0.97}, "below_conduction_band_in_HSE06_eV": 0.91}], "parts_alone": {"Mg_In": {"stable_charges_in_HSE06": [1, 0, -1], "charge_transition_levels": [{"transition": "(+1/0)", "above_valence_band_eV": {"HSE06": 0.36, "PBE0": 0.74, "r2SCAN": -0.05, "r2SCAN_in_the_large_cell": -0.04}, "below_conduction_band_in_HSE06_eV": 2.25}, {"transition": "(0/-1)", "above_valence_band_eV": {"HSE06": 0.76, "PBE0": 1.14, "r2SCAN": 0.22, "r2SCAN_in_the_large_cell": 0.22}, "below_conduction_band_in_HSE06_eV": 1.84}]}, "F_i": {"stable_charges_in_HSE06": [1, 0, -1], "charge_transition_levels": [{"transition": "(+1/0)", "above_valence_band_eV": {"HSE06": 0.24, "PBE0": 0.61}, "below_conduction_band_in_HSE06_eV": 2.36}, {"transition": "(0/-1)", "above_valence_band_eV": {"HSE06": 0.99, "PBE0": 1.37, "r2SCAN": 0.29, "r2SCAN_in_the_large_cell": 0.3}, "below_conduction_band_in_HSE06_eV": 1.61}]}}, "states": [{"method": "HSE06", "charge": 0, "stable_for_fermi_levels_eV": [0.0, 0.7], "net_spin_μB": 2, "structure": "One Mg lies on a 6-fold site of In, with 6 O at 1.99 to 2.51 Å. One F lies between the sites, with 3 In at 2.11 to 2.66 Å and 4 O at 2.36 to 2.72 Å. Those two atoms are 3.81 Å apart. Of the host's other atoms, these have drawn apart: O–In from 2.21 to 3.13 Å. Its largest moments, in μB, are 0.94 on O, 0.68 on O, 0.20 on O and 0.11 on O.", "energy_eV": {"HSE06": 2872.29}, "of_which_Kumagai_Oba_correction_eV": 0, "nearest_atoms": ["Mg -0.88 1.43 0.90", "F 0.88 -1.43 -0.90", "O -0.26 0.63 -0.82", "O -1.69 2.84 2.07", "O -2.15 0.08 1.72", "In 1.95 -0.85 0.83", "O 0.64 0.45 2.00", "In -0.75 -1.15 -2.24", "O -2.04 2.37 -0.70", "O 0.78 2.87 -0.32", "O 3.11 -2.34 -0.17", "O 0.63 -2.78 -3.08", "In 2.15 -3.59 -1.79", "O -1.72 -2.21 -0.65", "O 2.93 0.46 -0.67", "O 0.74 -2.34 1.75", "O 0.69 0.04 -3.41", "O 0.65 5.38 -0.74"], "next_state_found": {"method": "HSE06", "higher_by_eV": {"HSE06": 0.05}, "net_spin_μB": 2, "structure": "One Mg lies on a 6-fold site of In, with 6 O at 2.01 to 2.29 Å. One F lies between the sites, with 3 In at 2.12 to 2.57 Å and 5 O at 2.35 to 2.73 Å. Those two atoms are 3.90 Å apart. Of the host's other atoms, these have drawn apart: O–In from 2.21 to 3.12 Å. Its largest moments, in μB, are 0.88 on O and 0.82 on O."}}, {"method": "HSE06", "charge": -1, "stable_for_fermi_levels_eV": [0.7, 1.69], "net_spin_μB": 1, "structure": "One Mg lies on a 6-fold site of In, with 6 O at 2.01 to 2.20 Å. One F lies between the sites, with 3 In at 2.13 to 2.55 Å and 5 O at 2.33 to 2.75 Å. Those two atoms are 3.87 Å apart. Of the host's other atoms, these have drawn apart: O–In from 2.21 to 3.11 Å. Its largest moments, in μB, are 0.88 on O.", "energy_eV": {"HSE06": 2872.99}, "of_which_Kumagai_Oba_correction_eV": 0.174, "nearest_atoms": ["Mg -0.82 1.53 0.85", "F 0.82 -1.53 -0.85", "O -0.41 0.45 -0.80", "O -1.75 2.85 2.10", "In 1.88 -0.85 0.86", "O 0.60 0.45 2.04", "In -0.81 -1.16 -2.21", "O -2.19 0.10 1.73", "O -2.13 2.42 -0.68", "O 0.64 2.81 -0.20", "O 3.06 -2.33 -0.13", "O 0.56 -2.78 -3.06", "In 2.07 -3.56 -1.75", "O -1.80 -2.24 -0.62", "O 0.68 -2.34 1.78", "O 2.85 0.45 -0.63", "O 0.63 0.07 -3.35", "In -0.76 -3.61 0.72"], "next_state_found": {"method": "HSE06", "higher_by_eV": {"HSE06": 0.04}, "net_spin_μB": 1, "structure": "One Mg lies on a 6-fold site of In, with 1 F at 1.97 Å and 5 O at 2.05 to 2.25 Å. One F lies between the sites, with 1 Mg at 1.97 Å, 2 In at 2.17 to 2.72 Å and 6 O at 2.20 to 2.75 Å. Those two atoms are 1.97 Å apart. Its largest moments, in μB, are 0.84 on O and 0.10 on F."}}, {"method": "HSE06", "charge": -2, "stable_for_fermi_levels_eV": [1.69, 2.6], "net_spin_μB": 0, "structure": "One Mg lies on a 6-fold site of In, with 6 O at 2.03 to 2.19 Å. One F lies between the sites, with 4 In at 2.22 to 2.44 Å and 6 O at 2.45 to 2.55 Å. Those two atoms are 4.20 Å apart.", "energy_eV": {"HSE06": 2874.68}, "of_which_Kumagai_Oba_correction_eV": 0.623, "nearest_atoms": ["Mg -0.74 1.82 0.74", "F 0.74 -1.82 -0.74", "O 0.12 0.58 -0.61", "O -1.69 3.20 2.08", "O -2.09 2.78 -0.67", "O 0.61 0.83 2.13", "O -2.15 0.45 1.72", "O 0.68 3.20 -0.21", "In -0.67 -0.75 -2.08", "In 2.12 -3.23 -1.76", "In 1.72 -0.40 0.67", "In -0.67 -3.22 0.68", "O 0.65 -2.42 -3.11", "O 3.11 -1.91 -0.13", "O 0.72 -1.94 1.81", "O 0.62 -4.37 -0.70", "O -1.81 -1.86 -0.61"], "next_state_found": {"method": "HSE06", "higher_by_eV": {"HSE06": 0.05}, "net_spin_μB": 0, "structure": "One F lies between the sites, with 4 In at 2.22 to 2.41 Å and 6 O at 2.45 to 2.55 Å. One Mg lies on a 6-fold site of In, with 6 O at 2.10 to 2.25 Å. Those two atoms are 3.86 Å apart."}}], "search": {"charges_tried": [-4, -3, -2, -1, 0, 1, 2], "r2SCAN_relaxations_in_the_small_cell": 499, "r2SCAN_relaxations_in_the_main_cell": 43, "HSE06_relaxations": 29}, "host_crystal": {"lattice": "relaxed in r²SCAN", "primitive_cell_Å": ["5.0785 5.0785 5.0785", "5.0785 -5.0785 -5.0785", "-5.0785 5.0785 -5.0785"], "atoms_Å": ["In 0.0000 0.0000 0.0000", "In 0.0000 5.0785 0.0000", "In 0.0000 0.0000 -5.0785", "In 5.0785 0.0000 0.0000", "In -2.1945 5.0785 -2.5393", "In 7.2731 0.0000 -2.5393", "In 2.1945 0.0000 -2.5393", "In 2.8840 5.0785 -2.5393", "In 2.5393 2.8840 0.0000", "In 2.5393 2.1945 -5.0785", "In 7.6178 2.1945 0.0000", "In -2.5393 2.8840 -5.0785", "In 0.0000 2.5393 -7.2731", "In 5.0785 2.5393 2.1945", "In 5.0785 2.5393 -2.8840", "In 0.0000 2.5393 -2.1945", "O 0.9685 1.4232 -3.7361", "O 4.1100 3.6553 -1.3424", "O -0.9685 3.6553 -3.7361", "O 6.0471 1.4232 -1.3424", "O 0.9685 8.7339 -1.3424", "O 4.1100 -3.6553 -3.7361", "O -0.9685 6.5017 -1.3424", "O 6.0471 -1.4232 -3.7361", "O 1.3424 6.0471 -3.6553", "O 3.7361 -0.9685 -1.4232", "O 1.3424 4.1100 -1.4232", "O 3.7361 0.9685 -3.6553", "O 3.7361 6.0471 3.6553", "O 1.3424 -0.9685 -8.7339", "O 3.7361 4.1100 1.4232", "O 1.3424 0.9685 -6.5017", "O 1.4232 6.4210 0.9685", "O 3.6553 -1.3424 -6.0471", "O 3.6553 6.4210 -0.9685", "O 1.4232 -1.3424 -4.1100", "O 3.6553 3.7361 -4.1100", "O 1.4232 1.3424 -0.9685", "O 1.4232 3.7361 -6.0471", "O 3.6553 1.3424 0.9685"], "static_permittivity_in_r2SCAN_xx_yy_zz": [10.5, 10.5, 10.5], "supercells": {"small": {"atoms": 80, "nearest_image_Å": 10.2}, "main": {"atoms": 160, "nearest_image_Å": 14.4, "matrix": [[-1, 1, 0], [-1, -1, -2], [-1, -2, -1]], "k_point": [-0.02, 0.52, -0.25]}, "large": {"atoms": 320, "nearest_image_Å": 17.6}}}, "notes_on_the_results": {"notes_with_values_in_HSE06_unless_they_name_another_method": ["Mg_In–F_i(0) is metastable: in r²SCAN the same atoms are 0.19 eV lower as another defect, which isn't counted and wasn't itself searched. There: One Mg lies on a 6-fold site of In, with 5 O at 2.03 to 2.17 Å and 1 F at 2.21 Å. One F lies on a 4-fold site of O, with 3 In at 2.19 to 2.44 Å, 1 Mg at 2.21 Å and 4 O at 2.56 to 2.84 Å. One O lies 0.95 Å from a 4-fold site of O, with 1 O at 1.50 Å and 2 In at 2.09 to 2.13 Å. Of the host's other atoms, these have drawn apart: O–In from 2.21 to 2.96 Å.", "Mg_In–F_i(0) is metastable: in HSE06 the same atoms are 1.54 eV lower as another defect, which isn't counted and wasn't itself searched. There: One O lies between the sites, with 1 O at 1.46 Å, 1 Mg at 1.96 Å and 1 In at 2.21 Å. One Mg lies on a 6-fold site of In, with 5 O at 1.96 to 2.20 Å and 1 F at 2.39 Å. One F lies on a 4-fold site of O, with 3 In at 2.22 to 2.41 Å, 1 Mg at 2.39 Å and 5 O at 2.67 to 2.83 Å.", "In r²SCAN, at some Fermi levels, the atoms of Mg_In–F_i are lower as another defect of charge +2, which isn't counted. There: One Mg lies 0.31 Å from a 6-fold site of In, with 6 O at 2.03 to 2.43 Å and 1 F at 2.14 Å. One F lies on a 4-fold site of O, with 1 Mg at 2.14 Å, 3 In at 2.26 to 2.41 Å and 5 O at 2.70 to 2.84 Å. One O lies between the sites, with 2 O at 1.43 to 1.46 Å, 1 In at 2.42 Å and 1 Mg at 2.43 Å. Of the host's other atoms, these have drawn apart: In–O from 2.18 to 2.99 Å.", "Mg_In–F_i(+1) has a state in which atoms of the host have joined or left their sites to take the further holes, which isn't counted. It would lie under the less positive charges for a Fermi level below 0.40 eV.", "Mg_In–F_i(+2) has a state in which atoms of the host have joined or left their sites to take the further holes, which isn't counted. It would lie under the less positive charges for a Fermi level below 0.93 eV.", "Mg_In(+1) has a state in which atoms of the host have joined or left their sites to take the further holes, which isn't counted. It would lie under the less positive charges for a Fermi level below 1.19 eV. The state that is given lies 1.26 eV above it.", "Mg_In(+2) has a state in which atoms of the host have joined or left their sites to take the further holes, which isn't counted. It would lie under the less positive charges for a Fermi level below 0.95 eV.", "F_i(+1) is metastable: in r²SCAN the same atoms are 1.06 eV lower as another defect, which isn't counted and wasn't itself searched. There: One O lies between the sites, with 1 O at 1.49 Å and 2 In at 2.11 to 2.16 Å. One F lies on a 4-fold site of O, with 4 In at 2.28 to 2.37 Å and 6 O at 2.54 to 2.93 Å. Those two atoms are 2.54 Å apart. Of the host's other atoms, these have drawn apart: O–In from 2.21 to 2.96 Å.", "In r²SCAN, at some Fermi levels, the atoms of F_i are lower as another defect of charge +1, which isn't counted. There: One O lies between the sites, with 1 O at 1.49 Å and 2 In at 2.11 to 2.16 Å. One F lies on a 4-fold site of O, with 4 In at 2.28 to 2.37 Å and 6 O at 2.54 to 2.93 Å. Those two atoms are 2.54 Å apart. Of the host's other atoms, these have drawn apart: O–In from 2.21 to 2.96 Å.", "In HSE06 the host traps a hole by itself, 0.11 eV from the band's edge, so a further one that a defect holds no more than 0.05 eV deeper isn't counted."]}, "run_times": ["search of many r²SCAN relaxations, four at a time, in the small cell, 10 runs (80 to 81 atoms): 789 to 5,733 s each on 16 vCPUs (AMD EPYC, Intel Xeon).", "r²SCAN relaxation, in the main cell, 44 runs: 64 to 578 s each on 8 vCPUs (AMD EPYC, Intel Xeon).", "HSE06 band edges, in the primitive cell (40 atoms): 15 s on 32 vCPUs (AMD EPYC).", "r²SCAN band edges, in the primitive cell, 2 runs (40 atoms): 7 to 12 s each on 32 vCPUs (AMD EPYC).", "HSE06 relaxation, in the main cell, 30 runs: 6 to 67 s each on one H100.", "r²SCAN relaxation, in the large cell: 54 s on 32 vCPUs (AMD EPYC).", "r²SCAN relaxation, in the large cell, 3 runs: 6 to 11 s each on one H100.", "PBE0 relaxation, in the main cell, 4 runs: 6 to 12 s each on one H100.", "PBE0 band edges, in the primitive cell (40 atoms): 12 s on 32 vCPUs (AMD EPYC)."]}